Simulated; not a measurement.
{"formula": "Rb2BeBr4", "space_group": "P2_1/m", "property": "electric field gradients and quadrupole couplings", "method": {"name": "r²SCAN+rVV10", "program": "dft", "known_error": "In our tests on 74 crystals, 83 quadrupole couplings of various elements lay typically 10% from the measured ones, and within 25% four times in five, though small ones can be far off."}, "notes": ["The gradients are for atoms at rest. Vzz is the tensor's principal value of largest size. A coupling is the size of eQVzz/h, for the isotope's tabulated quadrupole moment Q (Stone, IAEA, INDC(NDS)-0833, 2021). A site's number counts its element's sites in the structure's order.", "The remaining notes are on the crystal's structure and ground state.", "The gap of a halide in r²SCAN+rVV10 is typically 25 to 35% too narrow, by our tests."], "caution": "Some of these results are doubtful; see the notes after them.", "values": {"sites": {"Rb1": {"Vzz_1e21_V_per_m2": -0.8, "asymmetry": 0.83, "isotope": "87Rb", "quadrupole_coupling_size_MHz": 2.59, "highest_NQR_line_MHz": 1.44}, "Rb2": {"Vzz_1e21_V_per_m2": -2.56, "asymmetry": 0.78, "isotope": "87Rb", "quadrupole_coupling_size_MHz": 8.27, "highest_NQR_line_MHz": 4.53}, "Be": {"Vzz_1e21_V_per_m2": 0.095, "asymmetry": 0.39, "isotope": "9Be", "quadrupole_coupling_size_MHz": 0.122, "highest_NQR_line_MHz": 0.063}, "Br1": {"Vzz_1e21_V_per_m2": 18.7, "asymmetry": 0.04, "Vzz_axis": "towards a neighbouring Be", "isotope": "79Br", "quadrupole_coupling_size_MHz": 139, "highest_NQR_line_MHz": 69.7}, "Br2": {"Vzz_1e21_V_per_m2": 19.7, "asymmetry": 0.28, "Vzz_axis": "towards a neighbouring Be", "isotope": "79Br", "quadrupole_coupling_size_MHz": 147, "highest_NQR_line_MHz": 74.5}, "Br3": {"Vzz_1e21_V_per_m2": 17.3, "asymmetry": 0.04, "Vzz_axis": "towards a neighbouring Be", "isotope": "79Br", "quadrupole_coupling_size_MHz": 129, "highest_NQR_line_MHz": 64.6}}}, "structure": {"cell": {"a": 6.85, "b": 7.206, "c": 9.589, "beta": 109.88}, "sites": [["Rb", "2e", 0.1634, 0.25, 0.4001], ["Rb", "2e", 0.3027, 0.25, 0.9692], ["Be", "2e", 0.6743, 0.25, 0.7731], ["Br", "2e", 0.834, 0.25, 0.0195], ["Br", "2e", 0.8981, 0.25, 0.6553], ["Br", "4f", 0.4769, 0.0049, 0.7137]], "relaxed_in": "r²SCAN+rVV10", "starting_structure": "a calculated one from the Alexandria database"}, "ground_state": {"method": "r²SCAN+rVV10", "program": "dft", "energy_above_hull_meV_per_atom": 0, "magnetic_order": "none"}, "notes_on_the_results": {"notes": ["By Löwdin's projections, Br1's p orbital along the axis of Vzz holds 1.69 electrons, and the two across it 1.92 each on average; Br2's p orbital along the axis of Vzz holds 1.68 electrons, and the two across it 1.91 each on average; Br3's p orbital along the axis of Vzz holds 1.68 electrons, and the two across it 1.91 each on average. These counts move charge from anions to cations, so they compare only between sites with like neighbours, and to about 0.03 electron. In our tests such counts followed large changes of a gradient, but not always those of about 10%.", "Where the asymmetry is near 1, Vzz's sign and axis say little."]}, "run_times": {"this_property": ["r²SCAN+rVV10 single point with electric field gradients (14 atoms, 90 k-points): 13 s on 16 vCPUs (Intel Xeon).", "r²SCAN+rVV10 single point (14 atoms, 90 k-points): 17 s on 16 vCPUs (Intel Xeon).", "Together these used 8.0 vCPU-minutes."]}}